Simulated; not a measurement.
{"material": "amorphous Si₀.₉B₀.₁O₀.₄₃N₁.₀₁ on 4H-SiC", "family": "amorphous insulators on GaN and silicon carbide", "design": {"channel": "4H-SiC", "host": "Si", "guest": "B", "share": 0.1, "nitrogen": 0.7}, "what": "one periodic stack of amorphous Si₀.₉B₀.₁O₀.₄₃N₁.₀₁ and 4H-SiC(0001), with two interfaces", "formula": "B5C120H24N57O24Si165", "method": "Quenched from the melt with the learned potential PET-MAD, and partly relaxed in r²SCAN with the channel's inner planes held. The barriers use this stack's line-up, HSE06 edges for the channel, and dielectric-dependent PBE0 edges for the vibrating glass. The channel is two mirrored halves, whose backs are capped with hydrogen and face each other across a gap.", "check_against_measurements": {"summary": "Barriers for holes were compared with 18 photoemission values from three groups, mostly of simple oxides on GaN. A change of insulator within one group's values was 0.63 eV off, against 1.03 eV for predicting no change, but among the metal oxides alone it was hardly better than predicting no change. Barriers for electrons failed the same check (1.6 eV off, no better than no change), and oxynitrides, the interface's own dipole and the other properties are unchecked.", "properties": {"barrier for holes": {"bar": "missed, with an error in a change of 0.63 eV, where 0.5 was allowed and predicting no change gives 1.03", "least_change_taken_as_resolved": "0.65 eV"}}, "failed": {"barrier for electrons": "an error in a change of 1.63 eV, against a bar of 0.50 and 1.60 for predicting no change"}}, "known_limit": "Against 12 measured cases on GaN and SiC, ten of this method's conduction edges were within about 0.8 eV, as often high as low. MgO's was about 3 eV too low, and that of an oxide of Al and Ti 1.5 eV too high. So a change in the barrier for electrons between insulators was no better than predicting none.", "caveats": ["By our own rule, a cell is partly crystallised if its cations' strongest Bragg peak is over half a perfect crystal's. Glassy ones have 0.15 to 0.4 of it, and some lie between.", "The hybrid's gaps of these glasses can miss those of real films by about 2 eV either way. Silica's is 9.9 eV against a measured 8.9 (Afanas'ev and Stesmans, 2000), and MgO's barriers on GaN are 2.3 eV for holes and 0.1 for electrons, against a measured 1.2 and 2.8 (Supardan and colleagues, 2019)."], "quench_ps": 13.8, "partly_crystallised": false, "strongest_bragg_peak_of_the_cations": 0.179, "barriers_ev": {"electrons": 1.815, "holes": 0.883}, "r2scan_gap_at_one_k_point_ev": 1.99, "largest_force_left_ev_angstrom": 0.119, "structure_from_learned_potential": {"lattice_angstrom": [[9.228, 5.328, 0.0], [-9.228, 5.328, 0.0], [0.0, 0.0, 46.434]], "sites_fractional": [["Si", 0.9786, 0.4931, 0.5922], ["Si", 0.1679, 0.8368, 0.588], ["Si", 0.0017, 0.0061, 0.5915], ["Si", 0.1668, 0.335, 0.5886], ["Si", 0.3066, 0.6558, 0.5926], ["Si", 0.3266, 0.1634, 0.5869], ["Si", 0.495, 0.4999, 0.5908], ["Si", 0.659, 0.8313, 0.5903], ["Si", 0.4938, 0.0016, 0.5905], ["Si", 0.6527, 0.3276, 0.5911], ["Si", 0.8317, 0.6692, 0.5887], ["Si", 0.8304, 0.1634, 0.5916], ["C", 0.1501, 0.6612, 0.5762], ["C", 0.3324, 0.0007, 0.5742], ["C", 0.1617, 0.167, 0.5749], ["C", 0.3316, 0.5052, 0.5771], ["C", 0.4875, 0.8286, 0.5797], ["C", 0.4931, 0.3345, 0.5764], ["C", 0.6612, 0.6658, 0.5768], ["C", 0.8293, 0.9971, 0.5777], ["C", 0.6639, 0.1657, 0.5774], ["C", 0.8196, 0.4959, 0.5762], ["C", 0.9997, 0.8382, 0.5771], ["C", 0.9952, 0.3339, 0.5781], ["Si", 0.1634, 0.6649, 0.536], ["Si", 0.3336, 0.0, 0.5348], ["Si", 0.1654, 0.1663, 0.5352], ["Si", 0.3338, 0.5018, 0.5361], ["Si", 0.4971, 0.8321, 0.537], ["Si", 0.4997, 0.3346, 0.5357], ["Si", 0.6653, 0.6658, 0.5359], ["Si", 0.833, 0.9996, 0.5364], ["Si", 0.6666, 0.1667, 0.5364], ["Si", 0.831, 0.4989, 0.5359], ["Si", 0.0002, 0.8347, 0.536], ["Si", 0.9987, 0.3338, 0.5366], ["C", 0.1667, 0.5, 0.5225], ["C", 0.3333, 0.8333, 0.5225], ["C", 0.1667, 1.0, 0.5225], ["C", 0.3333, 0.3333, 0.5225], ["C", 0.5, 0.6667, 0.5225], ["C", 0.5, 0.1667, 0.5225], ["C", 0.6667, 0.5, 0.5225], ["C", 0.8333, 0.8333, 0.5225], ["C", 0.6667, 1.0, 0.5225], ["C", 0.8333, 0.3333, 0.5225], ["C", 0.0, 0.6667, 0.5225], ["C", 0.0, 0.1667, 0.5225], ["Si", 0.1667, 0.5, 0.4817], ["Si", 0.3333, 0.8333, 0.4817], ["Si", 0.1667, 1.0, 0.4817], ["Si", 0.3333, 0.3333, 0.4817], ["Si", 0.5, 0.6667, 0.4817], ["Si", 0.5, 0.1667, 0.4817], ["Si", 0.6667, 0.5, 0.4817], ["Si", 0.8333, 0.8333, 0.4817], ["Si", 0.6667, 1.0, 0.4817], ["Si", 0.8333, 0.3333, 0.4817], ["Si", 0.0, 0.6667, 0.4817], ["Si", 0.0, 0.1667, 0.4817], ["C", 0.1667, 0.6667, 0.4681], ["C", 0.3333, 0.0, 0.4681], ["C", 0.1667, 0.1667, 0.4681], ["C", 0.3333, 0.5, 0.4681], ["C", 0.5, 0.8333, 0.4681], ["C", 0.5, 0.3333, 0.4681], ["C", 0.6667, 0.6667, 0.4681], ["C", 0.8333, 0.0, 0.4681], ["C", 0.6667, 0.1667, 0.4681], ["C", 0.8333, 0.5, 0.4681], ["C", 0.0, 0.8333, 0.4681], ["C", 0.0, 0.3333, 0.4681], ["Si", 0.1667, 0.6667, 0.4275], ["Si", 0.3333, 0.0, 0.4275], ["Si", 0.1667, 0.1667, 0.4275], ["Si", 0.3333, 0.5, 0.4275], ["Si", 0.5, 0.8333, 0.4275], ["Si", 0.5, 0.3333, 0.4275], ["Si", 0.6667, 0.6667, 0.4275], ["Si", 0.8333, 0.0, 0.4275], ["Si", 0.6667, 0.1667, 0.4275], ["Si", 0.8333, 0.5, 0.4275], ["Si", 0.0, 0.8333, 0.4275], ["Si", 0.0, 0.3333, 0.4275], ["C", 1.0, 0.5, 0.4141], ["C", 0.1667, 0.8333, 0.4141], ["C", 0.0, 0.0, 0.4141], ["C", 0.1667, 0.3333, 0.4141], ["C", 0.3333, 0.6667, 0.4141], ["C", 0.3333, 0.1667, 0.4141], ["C", 0.5, 0.5, 0.4141], ["C", 0.6667, 0.8333, 0.4141], ["C", 0.5, 1.0, 0.4141], ["C", 0.6667, 0.3333, 0.4141], ["C", 0.8333, 0.6667, 0.4141], ["C", 0.8333, 0.1667, 0.4141], ["Si", 1.0, 0.5, 0.3733], ["Si", 0.1667, 0.8333, 0.3733], ["Si", 0.0, 0.0, 0.3733], ["Si", 0.1667, 0.3333, 0.3733], ["Si", 0.3333, 0.6667, 0.3733], ["Si", 0.3333, 0.1667, 0.3733], ["Si", 0.5, 0.5, 0.3733], ["Si", 0.6667, 0.8333, 0.3733], ["Si", 0.5, 1.0, 0.3733], ["Si", 0.6667, 0.3333, 0.3733], ["Si", 0.8333, 0.6667, 0.3733], ["Si", 0.8333, 0.1667, 0.3733], ["C", 0.1667, 0.6667, 0.3597], ["C", 0.3333, 0.0, 0.3597], ["C", 0.1667, 0.1667, 0.3597], ["C", 0.3333, 0.5, 0.3597], ["C", 0.5, 0.8333, 0.3597], ["C", 0.5, 0.3333, 0.3597], ["C", 0.6667, 0.6667, 0.3597], ["C", 0.8333, 0.0, 0.3597], ["C", 0.6667, 0.1667, 0.3597], ["C", 0.8333, 0.5, 0.3597], ["C", 0.0, 0.8333, 0.3597], ["C", 0.0, 0.3333, 0.3597], ["H", 0.1667, 0.6667, 0.3366], ["H", 0.3333, 0.0, 0.3366], ["H", 0.1667, 0.1667, 0.3366], ["H", 0.3333, 0.5, 0.3366], ["H", 0.5, 0.8333, 0.3366], ["H", 0.5, 0.3333, 0.3366], ["H", 0.6667, 0.6667, 0.3366], ["H", 0.8333, 0.0, 0.3366], ["H", 0.6667, 0.1667, 0.3366], ["H", 0.8333, 0.5, 0.3366], ["H", 0.0, 0.8333, 0.3366], ["H", 0.0, 0.3333, 0.3366], ["Si", 0.0013, 0.5046, 0.9965], ["Si", 0.1709, 0.8326, 0.002], ["Si", 0.0173, 0.0083, 0.0014], ["Si", 0.1799, 0.3397, 0.0001], ["Si", 0.3346, 0.6628, 0.9971], ["Si", 0.3431, 0.1709, 0.0028], ["Si", 0.5142, 0.5031, 0.0002], ["Si", 0.6692, 0.8341, 0.0011], ["Si", 0.5013, 0.9963, 0.0008], ["Si", 0.6682, 0.3359, 1.0], ["Si", 0.8407, 0.6801, 0.0014], ["Si", 0.8379, 0.1691, 0.9955], ["C", 0.171, 0.6645, 0.013], ["C", 0.3372, 0.0004, 0.0142], ["C", 0.1762, 0.1745, 0.0154], ["C", 0.3443, 0.5059, 0.0126], ["C", 0.4998, 0.83, 0.0131], ["C", 0.5064, 0.3371, 0.0151], ["C", 0.6726, 0.6719, 0.0149], ["C", 0.8406, 0.0041, 0.0112], ["C", 0.6718, 0.168, 0.0122], ["C", 0.8358, 0.5059, 0.0123], ["C", 0.0074, 0.8383, 0.0153], ["C", 0.0047, 0.3364, 0.0103], ["Si", 0.1675, 0.6654, 0.0537], ["Si", 0.3339, 0.9998, 0.0547], ["Si", 0.168, 0.1682, 0.0551], ["Si", 0.3354, 0.5017, 0.0538], ["Si", 0.4989, 0.8318, 0.0541], ["Si", 0.5013, 0.3345, 0.055], ["Si", 0.6675, 0.6672, 0.0549], ["Si", 0.8346, 0.0015, 0.0534], ["Si", 0.6683, 0.1671, 0.0535], ["Si", 0.8339, 0.5011, 0.0536], ["Si", 0.0008, 0.8338, 0.0551], ["Si", 0.0001, 0.3338, 0.0527], ["C", 0.1667, 0.5, 0.0677], ["C", 0.3333, 0.8333, 0.0677], ["C", 0.1667, 1.0, 0.0677], ["C", 0.3333, 0.3333, 0.0677], ["C", 0.5, 0.6667, 0.0677], ["C", 0.5, 0.1667, 0.0677], ["C", 0.6667, 0.5, 0.0677], ["C", 0.8333, 0.8333, 0.0677], ["C", 0.6667, 1.0, 0.0677], ["C", 0.8333, 0.3333, 0.0677], ["C", 0.0, 0.6667, 0.0677], ["C", 0.0, 0.1667, 0.0677], ["Si", 0.1667, 0.5, 0.1084], ["Si", 0.3333, 0.8333, 0.1084], ["Si", 0.1667, 1.0, 0.1084], ["Si", 0.3333, 0.3333, 0.1084], ["Si", 0.5, 0.6667, 0.1084], ["Si", 0.5, 0.1667, 0.1084], ["Si", 0.6667, 0.5, 0.1084], ["Si", 0.8333, 0.8333, 0.1084], ["Si", 0.6667, 1.0, 0.1084], ["Si", 0.8333, 0.3333, 0.1084], ["Si", 0.0, 0.6667, 0.1084], ["Si", 0.0, 0.1667, 0.1084], ["C", 0.1667, 0.6667, 0.122], ["C", 0.3333, 0.0, 0.122], ["C", 0.1667, 0.1667, 0.122], ["C", 0.3333, 0.5, 0.122], ["C", 0.5, 0.8333, 0.122], ["C", 0.5, 0.3333, 0.122], ["C", 0.6667, 0.6667, 0.122], ["C", 0.8333, 0.0, 0.122], ["C", 0.6667, 0.1667, 0.122], ["C", 0.8333, 0.5, 0.122], ["C", 0.0, 0.8333, 0.122], ["C", 0.0, 0.3333, 0.122], ["Si", 0.1667, 0.6667, 0.1627], ["Si", 0.3333, 0.0, 0.1627], ["Si", 0.1667, 0.1667, 0.1627], ["Si", 0.3333, 0.5, 0.1627], ["Si", 0.5, 0.8333, 0.1627], ["Si", 0.5, 0.3333, 0.1627], ["Si", 0.6667, 0.6667, 0.1627], ["Si", 0.8333, 0.0, 0.1627], ["Si", 0.6667, 0.1667, 0.1627], ["Si", 0.8333, 0.5, 0.1627], ["Si", 0.0, 0.8333, 0.1627], ["Si", 0.0, 0.3333, 0.1627], ["C", 1.0, 0.5, 0.1761], ["C", 0.1667, 0.8333, 0.1761], ["C", 0.0, 0.0, 0.1761], ["C", 0.1667, 0.3333, 0.1761], ["C", 0.3333, 0.6667, 0.1761], ["C", 0.3333, 0.1667, 0.1761], ["C", 0.5, 0.5, 0.1761], ["C", 0.6667, 0.8333, 0.1761], ["C", 0.5, 1.0, 0.1761], ["C", 0.6667, 0.3333, 0.1761], ["C", 0.8333, 0.6667, 0.1761], ["C", 0.8333, 0.1667, 0.1761], ["Si", 1.0, 0.5, 0.2169], ["Si", 0.1667, 0.8333, 0.2169], ["Si", 0.0, 0.0, 0.2169], ["Si", 0.1667, 0.3333, 0.2169], ["Si", 0.3333, 0.6667, 0.2169], ["Si", 0.3333, 0.1667, 0.2169], ["Si", 0.5, 0.5, 0.2169], ["Si", 0.6667, 0.8333, 0.2169], ["Si", 0.5, 1.0, 0.2169], ["Si", 0.6667, 0.3333, 0.2169], ["Si", 0.8333, 0.6667, 0.2169], ["Si", 0.8333, 0.1667, 0.2169], ["C", 0.1667, 0.6667, 0.2305], ["C", 0.3333, 0.0, 0.2305], ["C", 0.1667, 0.1667, 0.2305], ["C", 0.3333, 0.5, 0.2305], ["C", 0.5, 0.8333, 0.2305], ["C", 0.5, 0.3333, 0.2305], ["C", 0.6667, 0.6667, 0.2305], ["C", 0.8333, 0.0, 0.2305], ["C", 0.6667, 0.1667, 0.2305], ["C", 0.8333, 0.5, 0.2305], ["C", 0.0, 0.8333, 0.2305], ["C", 0.0, 0.3333, 0.2305], ["H", 0.1667, 0.6667, 0.2535], ["H", 0.3333, 0.0, 0.2535], ["H", 0.1667, 0.1667, 0.2535], ["H", 0.3333, 0.5, 0.2535], ["H", 0.5, 0.8333, 0.2535], ["H", 0.5, 0.3333, 0.2535], ["H", 0.6667, 0.6667, 0.2535], ["H", 0.8333, 0.0, 0.2535], ["H", 0.6667, 0.1667, 0.2535], ["H", 0.8333, 0.5, 0.2535], ["H", 0.0, 0.8333, 0.2535], ["H", 0.0, 0.3333, 0.2535], ["N", 0.3435, 0.8211, 0.6741], ["N", 0.7775, 0.1344, 0.7359], ["N", 0.201, 0.3399, 0.6243], ["N", 0.3361, 0.6545, 0.9567], ["Si", 0.6407, 0.1588, 0.9503], ["N", 0.6156, 0.2983, 0.6283], ["N", 0.1406, 0.0308, 0.8279], ["N", 0.8343, 0.4917, 0.7807], ["N", 0.3432, 0.5502, 0.6686], ["N", 0.2812, 0.3529, 0.8399], ["N", 0.6408, 0.3143, 0.963], ["Si", 0.597, 0.5262, 0.8245], ["Si", 0.7713, 0.8899, 0.8983], ["O", 0.114, 0.9085, 0.8777], ["Si", 0.3631, 0.957, 0.6973], ["N", 0.8309, 0.037, 0.6815], ["B", 0.5913, 0.4048, 0.948], ["Si", 0.1572, 0.5464, 0.7401], ["N", 0.2407, 0.3019, 0.7862], ["Si", 0.9774, 0.8928, 0.9419], ["O", 0.2525, 0.5766, 0.8101], ["Si", 0.1769, 0.4534, 0.6486], ["Si", 0.8776, 0.0835, 0.7188], ["N", 0.8376, 0.4474, 0.84], ["Si", 0.8945, 0.1426, 0.9257], ["N", 0.4629, 0.0369, 0.7293], ["N", 0.5796, 0.3581, 0.8118], ["O", 0.0663, 0.7065, 0.6639], ["N", 0.7514, 0.0435, 0.8991], ["N", 0.8068, 0.8901, 0.7242], ["N", 0.7035, 0.7036, 0.6753], ["O", 0.5243, 0.5222, 0.6301], ["O", 0.0365, 0.0424, 0.6269], ["N", 0.6078, 0.5662, 0.8623], ["N", 0.0701, 0.0288, 0.9659], ["N", 0.5913, 0.1473, 0.7795], ["O", 0.8217, 0.4136, 0.8924], ["Si", 0.239, 0.4628, 0.9366], ["Si", 0.1878, 0.2786, 0.8972], ["Si", 0.3125, 0.0457, 0.7424], ["O", 0.0864, 0.1515, 0.8735], ["Si", 0.1089, 0.751, 0.741], ["N", 0.2173, 0.3411, 0.9639], ["N", 0.7876, 0.5008, 0.6716], ["B", 0.8691, 0.5059, 0.8693], ["N", 0.065, 0.3054, 0.917], ["N", 0.9922, 0.8123, 0.757], ["N", 0.4112, 0.1135, 0.6774], ["N", 0.9162, 0.4746, 0.6279], ["Si", 0.384, 0.6972, 0.6892], ["Si", 0.6462, 0.3124, 0.899], ["O", 0.6088, 0.127, 0.8343], ["O", 0.5497, 0.8031, 0.6986], ["N", 0.8093, 0.1638, 0.9574], ["O", 0.3515, 0.1818, 0.9676], ["Si", 0.1595, 0.2388, 0.7503], ["Si", 0.6376, 0.1507, 0.7414], ["Si", 0.7182, 0.8592, 0.6912], ["Si", 0.6786, 0.6836, 0.9495], ["Si", 0.8753, 0.1896, 0.661], ["B", 0.023, 0.7776, 0.8908], ["Si", 0.7933, 0.6982, 0.8569], ["N", 0.3505, 0.8925, 0.8125], ["O", 0.1532, 0.8173, 0.967], ["N", 0.5039, 0.9861, 0.9639], ["B", 0.6076, 0.0197, 0.9051], ["N", 0.3218, 0.1551, 0.6234], ["N", 0.9939, 0.5236, 0.9604], ["O", 0.0513, 0.1784, 0.7215], ["N", 0.8532, 0.8762, 0.866], ["Si", 0.218, 0.7526, 0.6469], ["N", 0.0224, 0.7806, 0.9213], ["O", 0.8355, 0.1495, 0.6261], ["N", 0.2059, 0.6956, 0.7637], ["N", 0.8327, 0.6836, 0.6258], ["N", 0.3067, 0.1984, 0.7313], ["Si", 0.8354, 0.4953, 0.7425], ["Si", 0.8491, 0.7752, 0.7366], ["Si", 0.3121, 0.4593, 0.8099], ["N", 0.081, 0.7268, 0.8132], ["O", 0.1982, 0.8508, 0.6225], ["Si", 0.4386, 0.8317, 0.942], ["O", 0.2861, 0.6279, 0.7172], ["Si", 0.9152, 0.6127, 0.6475], ["N", 0.2258, 0.9958, 0.7758], ["O", 0.1521, 0.3999, 0.7494], ["N", 0.6582, 0.7056, 0.913], ["N", 0.7818, 0.6591, 0.8204], ["Si", 0.0125, 0.6785, 0.9506], ["O", 0.6605, 0.8117, 0.6258], ["O", 0.4816, 0.0153, 0.6258], ["O", 0.6547, 0.8074, 0.9657], ["O", 0.4894, 0.5621, 0.806], ["N", 0.0075, 0.5673, 0.7291], ["N", 0.7695, 0.6039, 0.7263], ["Si", 0.216, 0.2115, 0.8178], ["Si", 0.5345, 0.5311, 0.8981], ["Si", 0.6608, 0.3377, 0.7798], ["N", 0.9051, 0.9759, 0.9235], ["Si", 0.2263, 0.7068, 0.7996], ["O", 0.5694, 0.2827, 0.8677], ["Si", 0.044, 0.9935, 0.8616], ["O", 0.7455, 0.2268, 0.6691], ["N", 0.8575, 0.7247, 0.9627], ["Si", 0.6856, 0.6855, 0.6393], ["Si", 0.1916, 0.1847, 0.6382], ["O", 0.0411, 0.065, 0.766], ["N", 0.2294, 0.6171, 0.628], ["Si", 0.5111, 0.0414, 0.8072], ["N", 0.3418, 0.4595, 0.9059], ["B", 0.0784, 0.9633, 0.7664], ["Si", 0.2164, 0.1846, 0.9524], ["Si", 0.658, 0.303, 0.8384], ["Si", 0.192, 0.9169, 0.8097], ["N", 0.5119, 0.4204, 0.6904], ["Si", 0.4575, 0.1429, 0.6407], ["N", 0.5658, 0.5126, 0.9637], ["N", 0.0313, 0.3423, 0.6667], ["Si", 0.408, 0.4394, 0.6646], ["N", 0.2697, 0.2619, 0.6704], ["N", 0.9206, 0.66, 0.8723], ["N", 0.2053, 0.8958, 0.7187], ["N", 0.6746, 0.3323, 0.7419], ["N", 0.6081, 0.1551, 0.9147], ["N", 0.5853, 0.4136, 0.9169], ["Si", 0.7632, 0.3597, 0.6499], ["O", 0.2334, 0.1791, 0.918], ["Si", 0.3735, 0.2383, 0.6961], ["Si", 0.8948, 0.5898, 0.8124], ["Si", 0.6899, 0.5494, 0.6926], ["N", 0.4887, 0.8757, 0.9089]]}, "structure_after_r2scan": {"lattice_angstrom": [[9.228, 5.328, 0.0], [-9.228, 5.328, 0.0], [0.0, 0.0, 46.434]], "sites_fractional": [["Si", 0.9803, 0.4929, 0.5923], ["Si", 0.1687, 0.8359, 0.5879], ["Si", 0.0029, 0.0056, 0.5915], ["Si", 0.1683, 0.3346, 0.5887], ["Si", 0.308, 0.6554, 0.5927], ["Si", 0.3277, 0.1625, 0.5871], ["Si", 0.4959, 0.499, 0.5907], ["Si", 0.6606, 0.831, 0.5904], ["Si", 0.4948, 0.0005, 0.5905], ["Si", 0.654, 0.3268, 0.5912], ["Si", 0.833, 0.6691, 0.5888], ["Si", 0.8312, 0.1625, 0.5917], ["C", 0.1521, 0.6613, 0.5761], ["C", 0.3331, 1.0, 0.5743], ["C", 0.1631, 0.1667, 0.575], ["C", 0.3326, 0.5047, 0.5771], ["C", 0.4893, 0.8282, 0.5797], ["C", 0.4942, 0.3337, 0.5764], ["C", 0.6622, 0.6654, 0.5768], ["C", 0.8303, 0.9966, 0.5778], ["C", 0.6651, 0.1651, 0.5774], ["C", 0.8212, 0.4962, 0.5763], ["C", 0.0008, 0.8376, 0.577], ["C", 0.9964, 0.333, 0.5783], ["Si", 0.1637, 0.6651, 0.536], ["Si", 0.3337, 0.9999, 0.535], ["Si", 0.1656, 0.1662, 0.5353], ["Si", 0.334, 0.5019, 0.5361], ["Si", 0.4973, 0.832, 0.5371], ["Si", 0.4997, 0.3344, 0.5358], ["Si", 0.6654, 0.6657, 0.5359], ["Si", 0.8332, 0.9994, 0.5365], ["Si", 0.6668, 0.1666, 0.5365], ["Si", 0.8311, 0.4989, 0.536], ["Si", 0.0005, 0.8347, 0.5361], ["Si", 0.999, 0.3337, 0.5368], ["C", 0.1667, 0.5, 0.5225], ["C", 0.3333, 0.8333, 0.5225], ["C", 0.1667, 1.0, 0.5225], ["C", 0.3333, 0.3333, 0.5225], ["C", 0.5, 0.6667, 0.5225], ["C", 0.5, 0.1667, 0.5225], ["C", 0.6667, 0.5, 0.5225], ["C", 0.8333, 0.8333, 0.5225], ["C", 0.6667, 1.0, 0.5225], ["C", 0.8333, 0.3333, 0.5225], ["C", 0.0, 0.6667, 0.5225], ["C", 0.0, 0.1667, 0.5225], ["Si", 0.1667, 0.5, 0.4817], ["Si", 0.3333, 0.8333, 0.4817], ["Si", 0.1667, 1.0, 0.4817], ["Si", 0.3333, 0.3333, 0.4817], ["Si", 0.5, 0.6667, 0.4817], ["Si", 0.5, 0.1667, 0.4817], ["Si", 0.6667, 0.5, 0.4817], ["Si", 0.8333, 0.8333, 0.4817], ["Si", 0.6667, 1.0, 0.4817], ["Si", 0.8333, 0.3333, 0.4817], ["Si", 0.0, 0.6667, 0.4817], ["Si", 0.0, 0.1667, 0.4817], ["C", 0.1667, 0.6667, 0.4681], ["C", 0.3333, 0.0, 0.4681], ["C", 0.1667, 0.1667, 0.4681], ["C", 0.3333, 0.5, 0.4681], ["C", 0.5, 0.8333, 0.4681], ["C", 0.5, 0.3333, 0.4681], ["C", 0.6667, 0.6667, 0.4681], ["C", 0.8333, 0.0, 0.4681], ["C", 0.6667, 0.1667, 0.4681], ["C", 0.8333, 0.5, 0.4681], ["C", 0.0, 0.8333, 0.4681], ["C", 0.0, 0.3333, 0.4681], ["Si", 0.1667, 0.6667, 0.4275], ["Si", 0.3333, 0.0, 0.4275], ["Si", 0.1667, 0.1667, 0.4275], ["Si", 0.3333, 0.5, 0.4275], ["Si", 0.5, 0.8333, 0.4275], ["Si", 0.5, 0.3333, 0.4275], ["Si", 0.6667, 0.6667, 0.4275], ["Si", 0.8333, 0.0, 0.4275], ["Si", 0.6667, 0.1667, 0.4275], ["Si", 0.8333, 0.5, 0.4275], ["Si", 0.0, 0.8333, 0.4275], ["Si", 0.0, 0.3333, 0.4275], ["C", 1.0, 0.5, 0.4141], ["C", 0.1667, 0.8333, 0.4141], ["C", 0.0, 0.0, 0.4141], ["C", 0.1667, 0.3333, 0.4141], ["C", 0.3333, 0.6667, 0.4141], ["C", 0.3333, 0.1667, 0.4141], ["C", 0.5, 0.5, 0.4141], ["C", 0.6667, 0.8333, 0.4141], ["C", 0.5, 1.0, 0.4141], ["C", 0.6667, 0.3333, 0.4141], ["C", 0.8333, 0.6667, 0.4141], ["C", 0.8333, 0.1667, 0.4141], ["Si", 1.0, 0.5, 0.3733], ["Si", 0.1667, 0.8333, 0.3733], ["Si", 0.0, 0.0, 0.3733], ["Si", 0.1667, 0.3333, 0.3733], ["Si", 0.3333, 0.6667, 0.3733], ["Si", 0.3333, 0.1667, 0.3733], ["Si", 0.5, 0.5, 0.3733], ["Si", 0.6667, 0.8333, 0.3733], ["Si", 0.5, 1.0, 0.3733], ["Si", 0.6667, 0.3333, 0.3733], ["Si", 0.8333, 0.6667, 0.3733], ["Si", 0.8333, 0.1667, 0.3733], ["C", 0.1667, 0.6667, 0.3597], ["C", 0.3333, 0.0, 0.3597], ["C", 0.1667, 0.1667, 0.3597], ["C", 0.3333, 0.5, 0.3597], ["C", 0.5, 0.8333, 0.3597], ["C", 0.5, 0.3333, 0.3597], ["C", 0.6667, 0.6667, 0.3597], ["C", 0.8333, 0.0, 0.3597], ["C", 0.6667, 0.1667, 0.3597], ["C", 0.8333, 0.5, 0.3597], ["C", 0.0, 0.8333, 0.3597], ["C", 0.0, 0.3333, 0.3597], ["H", 0.1667, 0.6667, 0.3366], ["H", 0.3333, 0.0, 0.3366], ["H", 0.1667, 0.1667, 0.3366], ["H", 0.3333, 0.5, 0.3366], ["H", 0.5, 0.8333, 0.3366], ["H", 0.5, 0.3333, 0.3366], ["H", 0.6667, 0.6667, 0.3366], ["H", 0.8333, 0.0, 0.3366], ["H", 0.6667, 0.1667, 0.3366], ["H", 0.8333, 0.5, 0.3366], ["H", 0.0, 0.8333, 0.3366], ["H", 0.0, 0.3333, 0.3366], ["Si", 0.9999, 0.5023, 0.9966], ["Si", 0.1689, 0.8304, 0.0021], ["Si", 0.0155, 0.0059, 0.0014], ["Si", 0.1783, 0.3371, 0.0], ["Si", 0.3326, 0.6603, 0.9972], ["Si", 0.3416, 0.1685, 0.0027], ["Si", 0.5126, 0.5003, 0.0001], ["Si", 0.6681, 0.8313, 0.001], ["Si", 0.4996, 0.9935, 0.0006], ["Si", 0.6671, 0.3332, 0.9999], ["Si", 0.8393, 0.6777, 0.0015], ["Si", 0.8367, 0.1664, 0.9956], ["C", 0.1699, 0.6629, 0.0131], ["C", 0.336, 0.9984, 0.014], ["C", 0.1749, 0.1721, 0.0153], ["C", 0.3428, 0.5035, 0.0126], ["C", 0.4993, 0.828, 0.0131], ["C", 0.5052, 0.3344, 0.015], ["C", 0.671, 0.6694, 0.015], ["C", 0.8391, 0.0014, 0.0113], ["C", 0.6706, 0.1655, 0.0122], ["C", 0.8344, 0.5033, 0.0123], ["C", 0.0062, 0.8364, 0.0154], ["C", 0.0039, 0.3342, 0.0103], ["Si", 0.1674, 0.6651, 0.0537], ["Si", 0.3336, 0.9994, 0.0546], ["Si", 0.1679, 0.168, 0.055], ["Si", 0.3353, 0.5014, 0.0537], ["Si", 0.4986, 0.8312, 0.054], ["Si", 0.501, 0.3341, 0.0549], ["Si", 0.6671, 0.6668, 0.0549], ["Si", 0.8344, 0.0009, 0.0534], ["Si", 0.6679, 0.1666, 0.0535], ["Si", 0.8335, 0.5007, 0.0536], ["Si", 0.0006, 0.8336, 0.0551], ["Si", 0.0001, 0.3334, 0.0527], ["C", 0.1667, 0.5, 0.0677], ["C", 0.3333, 0.8333, 0.0677], ["C", 0.1667, 1.0, 0.0677], ["C", 0.3333, 0.3333, 0.0677], ["C", 0.5, 0.6667, 0.0677], ["C", 0.5, 0.1667, 0.0677], ["C", 0.6667, 0.5, 0.0677], ["C", 0.8333, 0.8333, 0.0677], ["C", 0.6667, 1.0, 0.0677], ["C", 0.8333, 0.3333, 0.0677], ["C", 0.0, 0.6667, 0.0677], ["C", 0.0, 0.1667, 0.0677], ["Si", 0.1667, 0.5, 0.1084], ["Si", 0.3333, 0.8333, 0.1084], ["Si", 0.1667, 1.0, 0.1084], ["Si", 0.3333, 0.3333, 0.1084], ["Si", 0.5, 0.6667, 0.1084], ["Si", 0.5, 0.1667, 0.1084], ["Si", 0.6667, 0.5, 0.1084], ["Si", 0.8333, 0.8333, 0.1084], ["Si", 0.6667, 1.0, 0.1084], ["Si", 0.8333, 0.3333, 0.1084], ["Si", 0.0, 0.6667, 0.1084], ["Si", 0.0, 0.1667, 0.1084], ["C", 0.1667, 0.6667, 0.122], ["C", 0.3333, 0.0, 0.122], ["C", 0.1667, 0.1667, 0.122], ["C", 0.3333, 0.5, 0.122], ["C", 0.5, 0.8333, 0.122], ["C", 0.5, 0.3333, 0.122], ["C", 0.6667, 0.6667, 0.122], ["C", 0.8333, 0.0, 0.122], ["C", 0.6667, 0.1667, 0.122], ["C", 0.8333, 0.5, 0.122], ["C", 0.0, 0.8333, 0.122], ["C", 0.0, 0.3333, 0.122], ["Si", 0.1667, 0.6667, 0.1627], ["Si", 0.3333, 0.0, 0.1627], ["Si", 0.1667, 0.1667, 0.1627], ["Si", 0.3333, 0.5, 0.1627], ["Si", 0.5, 0.8333, 0.1627], ["Si", 0.5, 0.3333, 0.1627], ["Si", 0.6667, 0.6667, 0.1627], ["Si", 0.8333, 0.0, 0.1627], ["Si", 0.6667, 0.1667, 0.1627], ["Si", 0.8333, 0.5, 0.1627], ["Si", 0.0, 0.8333, 0.1627], ["Si", 0.0, 0.3333, 0.1627], ["C", 1.0, 0.5, 0.1761], ["C", 0.1667, 0.8333, 0.1761], ["C", 0.0, 0.0, 0.1761], ["C", 0.1667, 0.3333, 0.1761], ["C", 0.3333, 0.6667, 0.1761], ["C", 0.3333, 0.1667, 0.1761], ["C", 0.5, 0.5, 0.1761], ["C", 0.6667, 0.8333, 0.1761], ["C", 0.5, 1.0, 0.1761], ["C", 0.6667, 0.3333, 0.1761], ["C", 0.8333, 0.6667, 0.1761], ["C", 0.8333, 0.1667, 0.1761], ["Si", 1.0, 0.5, 0.2169], ["Si", 0.1667, 0.8333, 0.2169], ["Si", 0.0, 0.0, 0.2169], ["Si", 0.1667, 0.3333, 0.2169], ["Si", 0.3333, 0.6667, 0.2169], ["Si", 0.3333, 0.1667, 0.2169], ["Si", 0.5, 0.5, 0.2169], ["Si", 0.6667, 0.8333, 0.2169], ["Si", 0.5, 1.0, 0.2169], ["Si", 0.6667, 0.3333, 0.2169], ["Si", 0.8333, 0.6667, 0.2169], ["Si", 0.8333, 0.1667, 0.2169], ["C", 0.1667, 0.6667, 0.2305], ["C", 0.3333, 0.0, 0.2305], ["C", 0.1667, 0.1667, 0.2305], ["C", 0.3333, 0.5, 0.2305], ["C", 0.5, 0.8333, 0.2305], ["C", 0.5, 0.3333, 0.2305], ["C", 0.6667, 0.6667, 0.2305], ["C", 0.8333, 0.0, 0.2305], ["C", 0.6667, 0.1667, 0.2305], ["C", 0.8333, 0.5, 0.2305], ["C", 0.0, 0.8333, 0.2305], ["C", 0.0, 0.3333, 0.2305], ["H", 0.1667, 0.6667, 0.2535], ["H", 0.3333, 0.0, 0.2535], ["H", 0.1667, 0.1667, 0.2535], ["H", 0.3333, 0.5, 0.2535], ["H", 0.5, 0.8333, 0.2535], ["H", 0.5, 0.3333, 0.2535], ["H", 0.6667, 0.6667, 0.2535], ["H", 0.8333, 0.0, 0.2535], ["H", 0.6667, 0.1667, 0.2535], ["H", 0.8333, 0.5, 0.2535], ["H", 0.0, 0.8333, 0.2535], ["H", 0.0, 0.3333, 0.2535], ["N", 0.343, 0.8169, 0.674], ["N", 0.7804, 0.1317, 0.7358], ["N", 0.2057, 0.3391, 0.6245], ["N", 0.3313, 0.6496, 0.9566], ["Si", 0.6384, 0.1537, 0.9503], ["N", 0.6161, 0.2955, 0.6284], ["N", 0.1378, 0.0225, 0.8279], ["N", 0.8364, 0.4858, 0.781], ["N", 0.3447, 0.5479, 0.6685], ["N", 0.2794, 0.3447, 0.8399], ["N", 0.6386, 0.3094, 0.9629], ["Si", 0.5979, 0.5187, 0.8244], ["Si", 0.7705, 0.8838, 0.8982], ["O", 0.11, 0.9012, 0.8779], ["Si", 0.3629, 0.9527, 0.6975], ["N", 0.8313, 0.034, 0.6815], ["B", 0.5882, 0.3992, 0.9479], ["Si", 0.1593, 0.542, 0.7402], ["N", 0.2406, 0.2952, 0.7862], ["Si", 0.9778, 0.8891, 0.942], ["O", 0.2556, 0.5706, 0.8104], ["Si", 0.1774, 0.4496, 0.6488], ["Si", 0.8806, 0.081, 0.7186], ["N", 0.8395, 0.4411, 0.8403], ["Si", 0.8915, 0.1368, 0.9257], ["N", 0.4642, 0.0332, 0.7292], ["N", 0.5817, 0.3508, 0.8118], ["O", 0.0654, 0.7046, 0.6643], ["N", 0.7467, 0.035, 0.8995], ["N", 0.8102, 0.8876, 0.7241], ["N", 0.705, 0.7016, 0.6756], ["O", 0.5261, 0.5212, 0.6303], ["O", 0.038, 0.0416, 0.6267], ["N", 0.6061, 0.5602, 0.8621], ["N", 0.0685, 0.0252, 0.9659], ["N", 0.596, 0.1409, 0.7796], ["O", 0.8204, 0.4063, 0.8928], ["Si", 0.237, 0.4581, 0.9365], ["Si", 0.1851, 0.2729, 0.8969], ["Si", 0.3138, 0.0407, 0.7426], ["O", 0.084, 0.1449, 0.8734], ["Si", 0.1096, 0.7457, 0.7416], ["N", 0.2166, 0.3376, 0.9638], ["N", 0.7873, 0.4985, 0.6716], ["B", 0.8679, 0.4987, 0.8696], ["N", 0.0635, 0.3004, 0.917], ["N", 0.9938, 0.8082, 0.7574], ["N", 0.4107, 0.1091, 0.6775], ["N", 0.9157, 0.4741, 0.6281], ["Si", 0.3848, 0.6941, 0.6892], ["Si", 0.6449, 0.3068, 0.8992], ["O", 0.6141, 0.1231, 0.8343], ["O", 0.5506, 0.8003, 0.6988], ["N", 0.8071, 0.1584, 0.9574], ["O", 0.3495, 0.179, 0.9674], ["Si", 0.1632, 0.2338, 0.7501], ["Si", 0.6391, 0.1458, 0.7415], ["Si", 0.719, 0.8567, 0.6914], ["Si", 0.6782, 0.6796, 0.9494], ["Si", 0.8754, 0.1875, 0.6611], ["B", 0.0191, 0.77, 0.8909], ["Si", 0.792, 0.6917, 0.8568], ["N", 0.3508, 0.8876, 0.8124], ["O", 0.1492, 0.8126, 0.9671], ["N", 0.5022, 0.9811, 0.9637], ["B", 0.6027, 0.0127, 0.905], ["N", 0.3229, 0.1527, 0.6237], ["N", 0.9912, 0.5187, 0.9604], ["O", 0.0541, 0.1753, 0.7212], ["N", 0.8515, 0.8697, 0.8659], ["Si", 0.2157, 0.7483, 0.647], ["N", 0.0184, 0.7733, 0.9214], ["O", 0.8349, 0.1476, 0.6262], ["N", 0.2061, 0.6884, 0.7641], ["N", 0.8335, 0.6831, 0.626], ["N", 0.3069, 0.1937, 0.7316], ["Si", 0.8367, 0.4908, 0.7428], ["Si", 0.8516, 0.7723, 0.7368], ["Si", 0.3135, 0.4524, 0.8099], ["N", 0.0827, 0.7198, 0.8136], ["O", 0.1966, 0.8464, 0.6226], ["Si", 0.4334, 0.8266, 0.9418], ["O", 0.2883, 0.6266, 0.7174], ["Si", 0.9146, 0.6112, 0.6477], ["N", 0.2272, 0.9916, 0.7761], ["O", 0.1571, 0.3968, 0.7493], ["N", 0.6578, 0.7, 0.9129], ["N", 0.7816, 0.6515, 0.8205], ["Si", 0.0085, 0.6733, 0.9508], ["O", 0.6609, 0.8097, 0.6259], ["O", 0.4809, 0.0124, 0.6258], ["O", 0.6533, 0.8021, 0.9657], ["O", 0.4905, 0.5533, 0.8055], ["N", 0.0087, 0.5618, 0.7295], ["N", 0.7719, 0.6009, 0.7264], ["Si", 0.2146, 0.2037, 0.8176], ["Si", 0.5327, 0.5253, 0.8978], ["Si", 0.6644, 0.3308, 0.78], ["N", 0.9036, 0.9704, 0.9234], ["Si", 0.2284, 0.7008, 0.8], ["O", 0.5703, 0.2782, 0.8676], ["Si", 0.042, 0.9868, 0.8615], ["O", 0.7455, 0.2246, 0.6692], ["N", 0.8565, 0.7221, 0.9629], ["Si", 0.6865, 0.6842, 0.6395], ["Si", 0.1932, 0.1828, 0.6384], ["O", 0.0424, 0.0605, 0.7657], ["N", 0.2268, 0.6126, 0.628], ["Si", 0.5141, 0.0357, 0.8075], ["N", 0.339, 0.4541, 0.9058], ["B", 0.0798, 0.9592, 0.7666], ["Si", 0.2141, 0.1806, 0.9523], ["Si", 0.6601, 0.2971, 0.8386], ["Si", 0.1927, 0.91, 0.8098], ["N", 0.5124, 0.4176, 0.6907], ["Si", 0.4583, 0.1403, 0.6408], ["N", 0.5661, 0.5088, 0.9636], ["N", 0.0316, 0.3386, 0.6667], ["Si", 0.4087, 0.4362, 0.6648], ["N", 0.2707, 0.2588, 0.6707], ["N", 0.9177, 0.6525, 0.8724], ["N", 0.2064, 0.8902, 0.7192], ["N", 0.676, 0.3273, 0.7422], ["N", 0.6044, 0.1483, 0.9147], ["N", 0.5814, 0.4067, 0.9168], ["Si", 0.7637, 0.3577, 0.6499], ["O", 0.2309, 0.1739, 0.9179], ["Si", 0.3739, 0.2345, 0.6963], ["Si", 0.8964, 0.5832, 0.8127], ["Si", 0.6907, 0.547, 0.6929], ["N", 0.4829, 0.8702, 0.9088]]}, "definitions": "The barrier for holes is the channel's valence edge less the insulator's, and that for electrons is the insulator's conduction edge less the channel's. By our own rule, the glass's valence edge passes over one filled level for every 20 anions, which in oxides usually puts it 0.2 to 0.7 eV under the highest, and with nitrogen can put it further. Its conduction edge passes over up to as many empty levels that are spread over fewer than ten atoms.", "run_times": ["r²SCAN and HSE06 on the channel's crystal (8 atoms): 8 s on 16 vCPUs (Intel Xeon).", "melt, quench and vibrations of the glass with PET-MAD, 6 runs (127 atoms): 2,430 to 2,977 s each on 4 vCPUs (AMD EPYC).", "r²SCAN relaxation of the glass in the DFT code, 5 runs (127 atoms): 113 to 867 s each on 16 vCPUs (AMD EPYC, Intel Xeon).", "levels of the glass in the DFT code, once with HSE06 and twice with dielectric-dependent PBE0, 5 runs (127 atoms): 139 to 190 s each on 16 vCPUs (AMD EPYC).", "r²SCAN relaxation of the glass in the DFT code, with no result: 272 s on 16 vCPUs (AMD EPYC).", "melt and quench of the insulator on the channel with PET-MAD, 10 runs (299 atoms): 1,435 to 1,891 s each on 16 vCPUs (AMD EPYC, Intel Xeon).", "r²SCAN relaxation of the stack in the DFT code, 10 runs (395 atoms): 134 to 508 s each on 16 vCPUs (AMD EPYC, Intel Xeon)."]}